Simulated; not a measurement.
{"formula": "TiW", "space_group": "P2_1/m", "property": "optical response and colour of a metal", "method": {"name": "r²SCAN", "program": "dft", "known_error": "In our tests on 21 metals, its reflectance near 633 nm missed the measured one by 4 percentage points in the median, but by 19 to 28 in copper, TiN and AuAl₂, and in an earlier test by 38 in VN."}, "notes": ["The spectrum is that of independent particles, without local fields or spin–orbit coupling. The free electrons' damping isn't calculated, but taken as 0.1 eV. The transitions between bands are smeared by 0.1 eV, and their lifetimes, which would smooth peaks and dips, are left out.", "A reflectance is a flat surface's at normal incidence, and the colour is that of its mirror reflection in daylight. They and ε are means over polarisations. The film is free-standing and has that mean ε, and the sunlight is AM1.5G. The sphere is far smaller than the wavelength, and a value for a range is a mean over photon energy.", "These are the figures of the magnetic order that is given, and can change much with that order. The plasma energy and colour can be far off if the moments are false.", "The lowest plasmon is taken as the first energy at which ε₁ rises through zero with an ε₂ under 2, or under 5 if that zero is sharp. The strongest peak of energy loss can lie far higher. Over 8 eV ε₁ often grazes zero, so the plasmon can be many eV wide, and another zero could have counted. Its energy hasn't been tested against measurement."], "caution": "The crystal's structure or ground state is in some doubt; see the notes after the results.", "values": {"unscreened_plasma_energy_of_free_electrons_eV": 5.23, "least_unscreened_plasma_energy_over_polarisations_eV": 4.99, "polarisation_of_plasmon_and_onset": "in the direction in which the crystal conducts best", "lowest_plasmon_eV": 10.15, "interband_onset_eV": null, "reflectance_percent": {"450 nm": 51, "550 nm": 51, "633 nm": 52, "650 nm": 53}, "permittivity_at_633_nm": {"ε1": 0.82, "ε2": 19}, "interband_ε2": {"0.5 eV": 96, "0.75 eV": 63, "1 eV": 36, "1.25 eV": 27, "1.5 eV": 22, "2 eV": 19, "3 eV": 17, "5 eV": 18}, "colour_CIELAB": {"L*": 77, "a*": 1, "b*": 0, "C*": 1}, "sunlight_absorbed_by_an_opaque_piece_percent": 38, "daylight_through_a_10_nm_film_percent": 23, "width_of_hyperbolic_range_eV": 0.0, "absorption_of_a_small_sphere_in_water_um2_per_um3": {"400 to 700 nm": 13, "700 to 1350 nm": 5.1}, "mean_interband_ε2_from_800_to_2500_nm": 44}, "structure": {"cell": {"a": 2.747, "b": 4.503, "c": 5.299, "beta": 100.42}, "sites": [["Ti", "2e", 0.1435, 0.25, 0.3751], ["W", "2e", 0.6064, 0.25, 0.8809]], "relaxed_in": "r²SCAN", "starting_structure": "a calculated one from the Alexandria database"}, "ground_state": {"method": "r²SCAN", "program": "dft", "energy_above_hull_meV_per_atom": 48, "magnetic_order": "antiferromagnetic", "kind_of_order_is_decided_in_this_method": false}, "notes_on_the_results": {"notes": ["The free electrons' plasma energy is 5.23 eV (5.6 at 33° from c, 5.0 at 44° from a and 5.0 along b). The plasmon is given for light polarised in the direction in which the crystal conducts best. That polarisation's ε₁ first rises through zero at 1.66 eV, but with an ε₂ of 22 that is too damped to count as a plasmon. The lowest zero that is sharp, or has little loss, is the plasmon at 10.15 eV.", "Up to 8 eV, the mean ε₂ of the transitions between bands has a local peak of 23 at 4.2 eV. For light polarised in the direction in which the crystal conducts best, the ε₂ of the transitions between bands is already over 1 at 0.3 eV, the lowest energy that is looked at, so no onset is given. A clear window, in which it stays under 1 just above the plasmon, is looked for only where the plasmon lies under 5 eV.", "At 633 nm, by axis, ε is −0.85 + 18i along b, 0.07 + 17i at 28° from a and 3.2 + 21i at 18° from c. Depending on the polarisation, the reflectance runs from 50 to 53%, a contrast of 3 points.", "The absorption of a small sphere of it in water has no strong, clear peak between 0.5 and 5 eV, but rises to 29 μm² per μm³ by 5 eV. The sphere's plasmon needs ε₁ near −3.5 and a small ε₂.", "From 1.65 eV to 2.02 eV, ε₁ is negative for one polarisation and positive for another, and that is the widest of several such stretches. But to count as hyperbolic it has to be larger in size than ε₂ in both, and no such range is 0.05 eV wide. Within that stretch it comes nearest at 1.87 eV, where ε is −2.5 + 19i along b and 2.9 + 21i at 21° from c.", "The remaining notes are on the crystal's structure and ground state.", "The magnetic order is undecided, since the lowest states are too close to rank with confidence. DFT often gives a metal weak moments that the real one lacks, so this one's may not be real."]}, "run_times": {"this_property": ["r²SCAN single point with independent-particle optics (4 atoms, 3,420 k-points, 41 empty bands, spin-polarised): 16 min on 16 vCPUs (AMD EPYC)."]}}